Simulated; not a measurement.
{"material": "amorphous As₁₁Ge₁₁Se₆₂Te₁₆", "nominal_atomic_percent": {"As": 11.0, "Ge": 11.0, "Se": 62.0, "Te": 16.0}, "how_its_cells_were_made": "A learned potential (a NEP) cooled 6 melts of about 100 atoms (starting temperature 1200 K) at 0.7 K/ps, under 0.3 GPa, and another, PET-MAD, annealed them. VASP, in r²SCAN+rVV10 without spin, then relaxed each glass's atoms and volume at 0 K. The melts were cooled under a load, which was chosen to bring six trial glasses near their measured densities. So fast a quench leaves more disorder than a real glass has, and the composition may really crystallise or unmix.", "cell": "Number 1 of 6. One cell's values scatter about the glass's.", "atoms_in_the_cell": {"As": 10, "Ge": 11, "Se": 61, "Te": 16}, "structure": {"method": "A learned potential's quench, last relaxed in r²SCAN+rVV10 by our DFT code.", "cubic_cell_side_angstrom": 14.497, "positions_angstrom": {"As": [[7.48, 1.24, 10.26], [4.96, 3.52, 1.68], [10.15, 14.13, 9.38], [12.92, 14.02, 3.0], [0.39, 6.45, 9.79], [3.73, 6.2, 14.18], [0.04, 3.38, 11.73], [5.06, 8.92, 8.22], [13.9, 0.36, 10.02], [14.04, 10.06, 7.81]], "Ge": [[3.81, 9.11, 0.86], [2.91, 4.7, 8.46], [0.76, 13.1, 7.26], [7.66, 14.48, 7.01], [7.84, 7.65, 4.41], [11.24, 3.13, 3.11], [9.89, 14.26, 2.47], [7.18, 2.3, 13.57], [8.4, 8.48, 12.18], [8.99, 4.96, 5.39], [8.48, 5.43, 12.22]], "Se": [[8.91, 9.59, 10.16], [14.35, 8.0, 6.56], [5.11, 2.85, 4.0], [3.46, 13.32, 2.7], [2.7, 2.83, 1.12], [8.24, 9.79, 14.13], [3.14, 12.99, 6.73], [1.83, 9.53, 2.12], [8.22, 4.27, 14.31], [3.22, 8.34, 13.16], [6.23, 10.89, 13.41], [9.18, 2.03, 2.67], [6.03, 2.78, 11.54], [3.68, 14.07, 13.14], [5.02, 7.17, 1.5], [6.17, 9.99, 6.35], [3.78, 12.16, 9.83], [9.31, 1.66, 6.73], [10.17, 7.01, 12.81], [13.28, 1.93, 3.23], [9.26, 4.02, 10.47], [7.98, 12.98, 1.89], [11.66, 9.88, 7.95], [0.36, 0.9, 6.79], [12.24, 0.48, 8.29], [11.1, 9.0, 4.59], [1.11, 4.51, 6.8], [7.2, 13.85, 11.74], [2.86, 2.57, 9.57], [1.67, 4.58, 2.28], [1.87, 0.25, 3.59], [6.24, 14.02, 5.19], [5.16, 11.05, 1.0], [12.61, 8.38, 1.09], [5.65, 8.53, 4.55], [5.94, 0.62, 8.53], [11.53, 4.66, 10.73], [7.97, 5.55, 3.31], [11.55, 4.84, 1.48], [1.38, 0.16, 13.5], [13.7, 3.72, 7.96], [2.87, 9.96, 7.97], [10.99, 13.5, 4.41], [8.77, 7.06, 6.51], [14.38, 8.7, 10.39], [14.22, 5.76, 12.02], [9.1, 9.4, 3.32], [11.24, 4.26, 5.22], [5.82, 1.45, 0.84], [1.49, 6.22, 0.6], [8.7, 0.47, 13.18], [4.91, 5.11, 7.2], [2.9, 6.51, 9.97], [0.41, 12.65, 9.58], [11.68, 13.95, 0.95], [13.92, 2.66, 13.95], [7.78, 3.46, 6.79], [6.64, 6.89, 11.8], [9.12, 12.71, 7.73], [13.91, 11.73, 5.93], [12.48, 14.29, 11.89]], "Te": [[3.35, 11.74, 12.31], [14.37, 10.8, 13.0], [0.7, 12.64, 0.41], [6.07, 10.96, 9.59], [11.58, 8.64, 10.22], [12.17, 5.85, 8.55], [11.43, 3.27, 14.0], [2.86, 11.04, 3.91], [3.9, 4.97, 4.86], [2.32, 8.36, 5.96], [11.13, 12.33, 10.99], [2.84, 0.93, 5.89], [2.64, 3.1, 12.04], [12.91, 9.91, 3.09], [11.88, 10.13, 13.88], [7.57, 12.0, 4.19]]}}, "density": {"method": "The volume that VASP's r²SCAN+rVV10 gave after the learned potential's quench.", "known_error": "It was about 4% under the measured density in 32 chalcogenide glasses and films.", "g_per_cm3": 4.58}, "thermal_conductivity": {"method": "Calculated by the harmonic theory of Allen and Feldman, in r²SCAN+rVV10 without spin, by our plane-wave PAW DFT code. That relaxed the cell's atoms again at its volume, to 0.003 eV/Å, and found its force constants by perturbation theory, at 300 eV and Γ. They were interpolated to 4×4×4 wavevectors, with the long-ranged forces of the Born charges. A mode's diffusivity sums its couplings to the others by the heat flux, and we gave that sum's delta function a Gaussian's standard deviation of 0.35 meV, which is four spacings of the lower half of the modes. The modes have Bose–Einstein statistics, and the structure is frozen at every temperature. Anharmonicity, the long free paths of sound waves, any electrons' heat and a film's interfaces are left out.", "known_error": "It usually reads low, and it failed its check on changes. For about 35 chalcogenide glasses and films at room temperature, it gave a median of about 0.75 of the measured value, and 0.6 to 1.15 for eight in ten. Most bulk selenides read about 0.7, as did Ge₂Sb₂Te₅, the best-measured film, while one laboratory's films and two Te-rich glasses mostly read high. It followed the changes among bulk Ge–Ga–Se glasses, but among like tellurides it did worse than assuming none. Other temperatures are unchecked, and many such glasses soften or crystallise below 600 K.", "cautions": ["Some of these results are doubtful; see the notes after them."], "at_300_k_w_per_m_k": 0.136, "along_x_y_and_z_at_300_k_w_per_m_k": [0.139, 0.134, 0.133], "by_temperature_w_per_m_k": {"100 K": 0.126, "150 K": 0.132, "200 K": 0.134, "250 K": 0.135, "300 K": 0.136, "400 K": 0.136, "500 K": 0.136, "600 K": 0.137}, "notes_on_the_results": {"cautions": ["In this cell, some interpolated modes away from Γ are imaginary, and are left out."]}}, "dielectric_response": {"method": "Perturbation theory in r²SCAN+rVV10 by our DFT code, on one shifted k-point, with the ions' part from the harmonic modes at Γ. One soft mode can dominate that part in a cell.", "known_error": "These weren't checked against measurements, and defect levels in a quenched cell's gap can inflate them. In 99 chalcogenide cells the electronic constant was a median 6% above that of a method in VASP, and the static one 9%. In this cell, the program warned that the k-points may be too few for this response.", "electronic_dielectric_constant": 8.61, "static_dielectric_constant": 15.0, "mean_born_charges_e": {"As": 1.73, "Ge": 2.43, "Se": -0.92, "Te": 0.74}}, "run_times": ["r²SCAN+rVV10 relaxation, perturbation theory with a field and Allen–Feldman sums in our DFT code (98 atoms): 1,229 s on 16 vCPUs (AMD EPYC)."]}